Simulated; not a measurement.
{"formula": "MgRu2O8", "space_group": "P1", "property": "surface energy and band edges", "of": {"face": "(0 1 0)", "terminations": ["half a plane of Mg, with O at 0.17 Å beneath it as cut", "half a plane of Mg, with O at 0.70 Å beneath it as cut"]}, "method": {"name": "r²SCAN+rVV10 on a slab", "program": "dft"}, "notes": ["The cut leaves half of one plane on each side, and a face that ends in a whole plane can have very different values.", "The cut breaks 7.0 Mg–O (1.93 to 2.08 Å) bonds per nm², for the two new faces together.", "The slab's two sides differ, so its energy and stress are their means, and any pair of numbers is in the order of the terminations.", "The slab is bare and stoichiometric. A learned potential (PET-OMat) chose its cut and starting positions, from which r²SCAN+rVV10 relaxed it, with its middle held.", "The remaining notes are on the crystal's structure and ground state.", "Without a U, the gap in r²SCAN+rVV10 of a compound with moments on an open d shell can be several times too narrow.", "r²SCAN+rVV10 can choose the wrong magnetic order, or give one to a crystal that really has none."], "caution": "Some of these results are doubtful; see the notes after them.", "structure": {"cell": {"a": 5.471, "b": 5.574, "c": 6.873, "alpha": 70.9, "beta": 72.42, "gamma": 67.31}, "sites": [["Mg", "1a", 0, 0, 0], ["Ru", "1a", 0.3112, 0.2655, 0.4913], ["Ru", "1a", 0.6865, 0.6615, 0.0789], ["O", "1a", 0.0498, 0.2632, 0.7068], ["O", "1a", 0.2395, 0.1875, 0.3024], ["O", "1a", 0.3554, 0.5736, 0.4053], ["O", "1a", 0.3842, 0.8596, -0.0062], ["O", "1a", 0.5913, 1.0347, 0.5695], ["O", "1a", 0.7882, 0.7722, 0.2443], ["O", "1a", 0.773, 0.314, 0.1177], ["O", "1a", 0.9264, 0.7649, 0.8604]], "relaxed_in": "r²SCAN+rVV10", "starting_structure": "a calculated one from the Materials Project", "slab": {"atoms": 110, "thickness_A": 25.0, "surface_cell": {"a": 5.47, "b": 13.17, "gamma": 84.3}}}, "values": {"mean_surface_energy_J_per_m2": null, "ionisation_energy_eV": null, "electron_affinity_eV": null}, "ground_state": {"method": "r²SCAN+rVV10", "program": "dft", "energy_above_hull_meV_per_atom": 245, "magnetic_order": "ferromagnetic", "kind_of_order_is_decided_in_this_method": false}, "notes_on_the_results": {"notes": ["More than 3.5 Å below the face, neighbouring atoms move 1.7 Å against each other as the slab relaxes, so it may no longer be a piece of this crystal. So its figures are unreliable, and none is given as a value.", "The remaining notes are on the crystal's structure and ground state.", "The crystal's relaxation moved far from the starting structure.", "The crystal's strongest bonds, judged by their lengths, formed layers before its relaxation, and now form a three-dimensional network.", "Started from a learned potential's guess instead, DFT relaxes the crystal into another form, with space group P1 and 13.56 Å³ per atom, which is 43 meV per atom lower.", "Another structure of this formula, one from the Materials Project in space group C2/m, lies 84 meV per atom below the crystal.", "The ground state leaves out spin–orbit coupling, which is strong on Ru, and can change or remove the moments, and with them the order and any gap."], "on_the_method": {"known_error": "None applies, since it gives no value."}}, "run_times": {"this_property": ["The learned potential PET-OMat, first guess at the structure, which DFT may not use (11 atoms): 15 s on 4 vCPUs (AMD EPYC).", "The learned potential PET-OMat, screening and relaxations of candidate slabs, 3 runs (at most 96 atoms): from 2.3 min (1 face) to 12 min (14 faces) on 16 vCPUs (AMD EPYC), summing to 19 min.", "r²SCAN+rVV10 single point, 28 runs (spin-polarised): from 19 s (11 atoms, 210 k-points) to 11 min (66 atoms, 54 k-points, cell with vacuum) on 16 vCPUs, summing to 1.8 h.", "r²SCAN+rVV10 single point, 2 runs (110 atoms, 50 k-points, spin-polarised, cell with vacuum): 11 min each on 32 vCPUs (AMD EPYC).", "r²SCAN+rVV10 relaxation in a fixed cell, 16 runs (spin-polarised, cell with vacuum): from 62 s (22 atoms, 20 k-points, 9 steps) to 57 min (110 atoms, 21 k-points, 29 steps) on 16 vCPUs (AMD EPYC), summing to 2.7 h.", "r²SCAN+rVV10 single point with band energies, 3 runs (spin-polarised): from 14 s (11 atoms, 120 k-points, bands at 1 k-point) to 9.5 min (66 atoms, 54 k-points, bands at 17 k-points, cell with vacuum) on 16 vCPUs (AMD EPYC), summing to 13 min.", "r²SCAN+rVV10 single point with band energies (11 atoms, 48 k-points, bands at 1 k-point, spin-polarised): 21 s on 4 vCPUs (AMD EPYC).", "HSE06 single point with band energies, 2 runs (11 atoms, 48 k-points, bands at 5 k-points, spin-polarised): 45 to 57 s each on 16 vCPUs (AMD EPYC).", "PBEsol+U single point, 4 runs (11 atoms, 18 k-points, spin-polarised): 6 to 9 s each on 4 vCPUs (AMD EPYC), summing to 31 s.", "PBEsol+U search for the lowest filling of the orbitals (11 atoms, 18 k-points, spin-polarised, light settings): 56 s on 4 vCPUs (AMD EPYC).", "HSE06 single point with band energies (11 atoms, 48 k-points, bands at 7 k-points, spin-polarised): 63 s on 16 vCPUs (AMD EPYC).", "HSE06 single point, 2 runs (spin-polarised, cell with vacuum): 2.1 min (22 atoms, 16 k-points) and 5.8 min (44 atoms, 12 k-points) on 16 vCPUs (AMD EPYC).", "Together these used 95 vCPU-hours.", "These runs were for 5 cuts of its faces together."]}}